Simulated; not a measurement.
{"formula": "C10H14B2CdCl4N2O4", "space_group": "P-1", "property": "relaxed structure and formation energy", "method": {"name": "r²SCAN+rVV10", "program": "dft", "known_error": "On molecular and organic crystals with hydrogen in our tests, none with a Hubbard U, it put 14 formation energies 0.1 eV per atom below their measured enthalpies, and made volumes 5% too small, on average. Its competing phases and elements may have used any of our builds. Put on one zero, their energies agreed within 0.13 meV per atom in nine of ten, but about one magnetic run in fifty ended in another state."}, "notes": ["The hull is built from a list of measured and predicted phases of these elements, in the same method. Most of those were relaxed by a learned potential and then loosely by DFT, which in a few left the potential's cell as it was.", "The formation energy leaves out zero-point energy, which matters with so much hydrogen, and in our tests those of compounds rich in N–H bonds lay 0.06 to 0.19 eV per atom below their measured enthalpies.", "An organic compound can lie far above the hull and still keep, since its bonds change only over high barriers.", "The groups are judged by their atoms' distances, and leave out bonds to metals.", "A label such as H1 counts that element's sites, in the structure's order.", "Our list of phases has no other structure of this formula, so none was compared.", "The gap in r²SCAN+rVV10 is typically 20 to 30% too narrow, by our tests."], "values": {"formation_energy_eV_per_atom": -0.638, "energy_above_hull_meV_per_atom": 184, "cohesive_energy_eV_per_atom": 4.69, "band_gap_eV": 2.65, "gap_is_direct": false, "least_direct_gap_eV": 2.76, "density_g_per_cm3": 2.07, "volume_Å3_per_atom": 10.88, "magnetic_order": "none", "covalent_groups_of_non_metals_per_formula_unit": {"C5H7BNO2": 2}, "dimensions_of_bonding": 1, "is_polar": false, "nearest_neighbours_Å": {"H–O": 0.98, "N–H": 1.03, "H–C": 1.08, "B–O": 1.35, "C–C": 1.38, "H–Cl": 2.07, "Cd–Cl": 2.57}, "neighbours": {"N": "1 H at 1.03 Å and 2 C at 1.34 Å (C–N–C 123°)", "H1": "1 O at 0.99 Å, facing 1 Cl at 2.07 Å (O–H···Cl 159°)", "H2": "1 O at 0.98 Å, facing 1 O at 1.75 Å (O–H···O 177°)", "H3, H4, H6 and H7": "1 C at 1.08 Å", "H5": "1 N at 1.03 Å, facing 1 Cl at 2.40 Å (N–H···Cl 137°)", "Cd": "6 Cl (2 at 2.57 and 4 at 2.67 Å) [CdCl₆ octahedron]", "B": "2 O at 1.35 and 1.36 Å (120° apart) and 1 C at 1.58 Å", "C1": "2 C at 1.40 Å (118° apart) and 1 B at 1.58 Å", "C2 and C3": "1 H at 1.08 Å and 2 C at 1.38 to 1.40 Å (C–C–C 120 to 121°)", "C4 and C5": "1 H at 1.08 Å, 1 N at 1.34 Å and 1 C at 1.38 Å (N–C–C 119 to 120°)", "O1 and O2": "1 H at 0.98 to 0.99 Å and 1 B at 1.35 to 1.36 Å", "Cl1": "1 H at 2.07 Å (bonded to another atom) and 1 Cd at 2.67 Å", "Cl2": "1 H at 2.52 Å (bonded to another atom) and 2 Cd at 2.57 and 2.67 Å (Cd–Cl–Cd 91°)"}, "shortest_distances_of_other_pairs_Å": {"Cd–Cd": 3.76}, "lowest_mixture_of_other_formulas": [{"formula": "NH4CdCl3", "space_group": "Pnma", "share_of_atoms": 0.243, "formation_energy_eV_per_atom": -0.954, "structure_is_from": "the Materials Project"}, {"formula": "C", "share_of_atoms": 0.243}, {"formula": "HBO2", "space_group": "P2_1/c", "share_of_atoms": 0.216, "formation_energy_eV_per_atom": -2.038, "structure_is_from": "the Materials Project"}, {"formula": "NH4Cl", "space_group": "P-43m", "share_of_atoms": 0.162, "formation_energy_eV_per_atom": -0.706, "structure_is_from": "the Materials Project"}, {"formula": "CH4", "space_group": "I-43m", "share_of_atoms": 0.135, "formation_energy_eV_per_atom": -0.258, "structure_is_from": "the Materials Project"}], "energy_above_that_mixture_meV_per_atom": 184}, "measured": ["Measured at 173 K: a = 3.803 Å, b = 7.859 Å, c = 14.179 Å, α = 84.77°, β = 82.38° and γ = 81.11° (Yahsi et al., Crystal Growth & Design, 2015; COD 4512920). The relaxed volume is 2.7% smaller. In the measured cell, the relaxed fractional coordinates put every atom but H within 0.10 Å of its measured place, and every H within 0.23 Å. A measured place of H is often rough, above all where it was found with X-rays, which hardly see H and put it too near the atom that it is bonded to.", "Measured: volume 11.19 Å³/atom (173 K, diffraction)."], "structure": {"cell": {"a": 3.756, "b": 7.839, "c": 14.106, "alpha": 84.73, "beta": 81.66, "gamma": 79.11}, "sites": [["N", "2i", 0.4742, 0.3855, 0.7794], ["H", "2i", 0.0525, 0.0433, 0.3113], ["H", "2i", 0.1099, 0.1098, 0.5451], ["H", "2i", 0.3062, 0.5107, 0.4519], ["H", "2i", 0.3257, 0.2248, 0.2034], ["H", "2i", 0.399, 0.2821, 0.8232], ["H", "2i", 0.4707, 0.5243, 0.897], ["H", "2i", 0.5124, 0.7512, 0.3394], ["Cd", "1a", 0, 0, 0], ["B", "2i", 0.1851, 0.1916, 0.409], ["C", "2i", 0.3037, 0.345, 0.3378], ["C", "2i", 0.3574, 0.4962, 0.3755], ["C", "2i", 0.3621, 0.3369, 0.2381], ["C", "2i", 0.4678, 0.6306, 0.3156], ["C", "2i", 0.4767, 0.4737, 0.1805], ["O", "2i", 0.0696, 0.0523, 0.3799], ["O", "2i", 0.198, 0.2047, 0.5034], ["Cl", "2i", 0.0953, 0.0449, 0.8088], ["Cl", "2i", 0.3858, 0.2373, 0.0027]], "relaxed_in": "r²SCAN+rVV10", "before_relaxation": {"source": "a measured one from the Crystallography Open Database", "space_group": "P-1", "cell": {"a": 3.803, "b": 7.859, "c": 14.179, "alpha": 84.77, "beta": 82.38, "gamma": 81.11}, "sites": [["N", "2i", 0.4853, 0.3812, 0.7814], ["H", "2i", 0.0836, 0.0578, 0.3194], ["H", "2i", 0.119, 0.1245, 0.5331], ["H", "2i", 0.3174, 0.5101, 0.4394], ["H", "2i", 0.3202, 0.2371, 0.2104], ["H", "2i", 0.433, 0.293, 0.815], ["H", "2i", 0.4934, 0.5299, 0.8875], ["H", "2i", 0.4994, 0.7371, 0.338], ["Cd", "1a", 0, 0, 0], ["B", "2i", 0.1807, 0.1934, 0.4076], ["C", "2i", 0.3002, 0.347, 0.336], ["C", "2i", 0.3552, 0.4998, 0.3725], ["C", "2i", 0.3566, 0.3379, 0.2378], ["C", "2i", 0.4625, 0.6342, 0.3128], ["C", "2i", 0.4661, 0.4763, 0.1797], ["O", "2i", 0.0639, 0.053, 0.3792], ["O", "2i", 0.1966, 0.2087, 0.5006], ["Cl", "2i", 0.093, 0.0427, 0.8112], ["Cl", "2i", 0.4096, 0.2313, 0.0017]]}}, "notes_on_the_results": {"notes": ["DFT reaches this structure both by itself and after a learned potential has taken the relaxation's first steps. No distortion of lower symmetry was looked for, except any that an order of spins or orbitals brings, so the crystal may be unstable against one.", "Through its 6 Cl, Cd shares edges with 2 Cd. That count leaves out N, B, C and O.", "The strongest bonds, judged by their lengths, form chains and separate C₅H₇BO₂N groups, and the shortest contact between those is H–O at 1.75 Å. That joins two of one kind of part, and not parts of different kinds. Between atoms other than H it is O–O at 2.73 Å.", "The formation energy is relative to N₂ molecules, H₂ molecules, hcp Cd, α-rhombohedral B, graphite, O₂ molecules and Cl₂ molecules.", "No moments survive from a start with parallel spins.", "The band gap is indirect, from the zone-boundary point k = (0, 0.5, 0) to the zone-boundary point k = (0.5, 0.5, 0). The least direct gap lies at the zone-boundary point k = (0, 0.5, 0.5). Here k is in the reciprocal axes of the conventional cell."]}, "run_times": {"relaxation_and_ground_state": ["The learned potential PET-MAD, first guess at the structure, which DFT may not use (37 atoms): 16 s on 4 vCPUs (Intel Xeon).", "r²SCAN+rVV10 single point, 2 runs (37 atoms, 24 k-points, spin-polarised): 12 to 18 s each on 16 vCPUs (AMD EPYC).", "r²SCAN+rVV10 relaxation, 4 runs (37 atoms): from 8 s (24 k-points, 2 steps) to 25 s (24 k-points, 13 steps) on 16 vCPUs (AMD EPYC), summing to 68 s.", "r²SCAN+rVV10 single point with band energies, 3 runs (37 atoms, 24 k-points): from 8 s (bands at 15 k-points) to 18 s (bands at 94 k-points) on 16 vCPUs (AMD EPYC), summing to 36 s.", "Together these used 37 vCPU-minutes."]}}